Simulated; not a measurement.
{"formula": "YCuSi", "space_group": "P-6m2", "property": "orbital make-up of the electronic states", "method": {"name": "r²SCAN, with Löwdin's projections of the states", "program": "our DFT code", "known_error": "In our tests on 61 crystals, our DFT code and VASP agreed within 0.05 eV on a centre and 1 point on a share nine times in ten, but another choice of orbitals often changes a share by 10 to 60% of itself, and typically moves a centre by 0.1 eV, or by 0.3 for an early metal's d and 0.7 for a metal's p."}, "notes": ["Our DFT code projects the states on free atoms' orbitals, made orthogonal by Löwdin's method, and our own script averages over energy, so counts and shares are approximate.", "A shell's centre is the mean energy of the middle 80% of its filled states, over all its element's atoms, and its marks are the means around their 10% and 90% points. Its count includes its share of the bonds, so a formally empty shell has one too.", "Energies are from the Fermi level, and states are counted down to −12 eV, or −17 for Y 4d and Si 3p. A shell may have gaps between its marks, so its centre is a mean and needn't be a level. Weight in a distant band can pull a mark far out, and the centre too.", "Densities of states are of both spins, and are converged to about 5%, except beside narrow peaks and in dips. Those at the Fermi level are averaged over about 0.1 eV, so beside a steep edge they take in its tail.", "The rest of the states lies in shells that aren't named, such as most elements' outer s, or in no orbital, as between the atoms. Most metals' empty p shells aren't projected on, so their neighbours' counts and shares take in part of that weight.", "The d shell of Y is wide enough to take in part of the neighbours' states, so its weight in the filled states and at the Fermi level can be too high."], "values": {"filled_shells": {"Y 4d": {"electrons_per_atom": 2.1, "centre_eV": -2.25, "lower_mark_eV": -6.8, "upper_mark_eV": -0.2}, "Cu 3d": {"electrons_per_atom": 9.7, "centre_eV": -3.54, "lower_mark_eV": -4.3, "upper_mark_eV": -2.6}, "Si 3p": {"electrons_per_atom": 3.4, "centre_eV": -2.46, "lower_mark_eV": -4.8, "upper_mark_eV": -0.5}}, "states_at_the_fermi_level_per_eV_per_atom": 0.51, "mean_states_per_eV_per_atom_in_ranges_from_the_fermi_level": {"−1.5 to 0 eV": 0.65, "−0.3 to 0 eV": 0.57, "0 to 0.3 eV": 0.46, "0 to 1.5 eV": 0.4}, "shares_at_the_fermi_level_percent": {"Y 4d": 53, "Si 3p": 24, "Cu 3d": 8, "the rest": 15}, "states_at_the_fermi_level_per_eV_per_atom_of_its_element": {"Y 4d": 0.8, "Cu 3d": 0.12, "Si 3p": 0.37}}, "structure": {"cell": {"a": 4.01, "c": 4.056}, "sites": [["Y", "1a", 0, 0, 0], ["Cu", "1d", "1/3", "2/3", 0.5], ["Si", "1f", "2/3", "1/3", 0.5]], "relaxed_in": "r²SCAN", "starting_structure": "a calculated one from the Materials Project"}, "ground_state": {"method": "r²SCAN", "program": "our DFT code", "energy_above_hull_meV_per_atom": 24, "magnetic_order": "none"}, "notes_on_the_results": {"notes": ["Within 1.5 eV of the Fermi level the density of states, per eV and atom and averaged over about 0.1 eV, is highest (0.75) at −0.45 eV. Within 1.5 eV of the Fermi level it is lowest (0.24) at the upper end of that range.", "The remaining notes are on the crystal's structure and ground state.", "The crystal lies 24 meV per atom above another structure of this formula, a measured one (COD 1542223) in space group P6_3/mmc."]}, "run_times": {"this_property": ["Our DFT code, r²SCAN single point with density of states (3 atoms, 900 k-points, 5,776-point k-mesh for the density of states): 29 s on 4 vCPUs (Intel Xeon)."]}}